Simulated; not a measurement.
{"material": "amorphous In₉₃W₇ oxide", "family": "amorphous oxide semiconductors", "design": {"base": "In", "second": "W", "second_percent": 7, "third": null, "third_percent": 0, "fourth": null, "fourth_percent": 0}, "nominal_atomic_percent": {"In": 35.7, "O": 61.61, "W": 2.69}, "method": "One cell of this glass, which learned potentials quenched from the melt and DFT then relaxed. One cell's values scatter about the glass's. Springs kept the hot anions from pairing. So fast a quench leaves more disorder than a real glass has, and the composition may really crystallise or unmix. VASP then calculated the cells in r²SCAN+rVV10 at one k-point, without spin. A cell counts as relaxed if no force is over 0.15 eV/Å. A learned potential proposes how the ions follow a strain or a field, and directions in which it slides are pinned. That can leave one cell's modulus a fifth too high. The moduli are Voigt's averages, an upper bound. Neighbours are counted within 1.32 times the cation's usual distance to its three nearest anions, and their means are over the cations. The mean bond length averages each kind of bond's median. The formation energy is from the elements' crystals and molecules, whose runs had their own cutoff and k-meshes, with no correction. The electrons' responses are plain r²SCAN's. ε∞ is from our DFT code, by perturbation theory on a 3×3×3 mesh, with the cells as VASP had relaxed them. The ions' part of κ is VASP's, with Born charges from a finite field at one k-point. The spectrum is VASP's, of independent electrons on a 3×3×3 mesh, with the empty bands raised by HSE06's shift. Tauc's line is fitted where α is 30,000 to 200,000 per cm, and no gap is given where it ends well below the cells' lowest transitions. The index is at 633 nm, from our DFT code's ε∞, with that spectrum's dispersion.", "check_against_measurements": {"summary": "Against measurements on dense films and bulk glasses of oxides and oxynitrides, this method's mean error, and its root-mean-square error in a change, were: density 1% low and 5% (45 cases); Young's modulus 18% low and 21% (29 cases); index 1% high and 3% (34 cases); dielectric constant κ 3% low and 37% (76 cases); Tauc gap 13% low and 23% (31 cases, and 1 with no value). Over amorphous materials of all sorts, they were 1% high and 2% for 50 bond lengths, and 1% high and 13% for 53 coordination numbers. No formation energy or thermal conductivity was compared. Those cases had ε∞ from VASP's finite field at one k-point, so the index and κ with our DFT code's ε∞ haven't been compared with measurements.", "properties": {"density": {"bar": "met", "least_change_taken_as_resolved": "12%"}, "Young's modulus": {"bar": "missed, with an error in a change of 21% (23% among films), against a bar of 11% and 64% for predicting no change", "least_change_taken_as_resolved": "26%"}, "refractive index": {"bar": "missed, with an error in a change of 4.1% among films, against a bar of 3.5% and 19% for predicting no change", "least_change_taken_as_resolved": "7%"}, "dielectric constant κ": {"bar": "missed, with an error in a change of 37% (45% among films), against a bar of 15% and 90% for predicting no change", "least_change_taken_as_resolved": "57%"}, "mean bond length": {"bar": "missed, with an error in a change of 2.7% among films, against a bar of 2% and 22% for predicting no change", "least_change_taken_as_resolved": "4%"}, "mean coordination number": {"bar": "missed, with an error in a change of 13% (15% among films), against a bar of 10% and 69% for predicting no change", "least_change_taken_as_resolved": "17%"}}}, "atoms_in_the_cell": {"In": 36, "O": 63, "W": 3}, "density_g_per_cm3": 7.021, "youngs_modulus_gpa": 105.203, "mean_coordination": 5.744, "mean_bond_length_angstrom": 2.143, "formation_energy_ev_per_atom": -1.851, "static_dielectric_constant": 19.531, "refractive_index": 2.197, "tauc_gap_ev": 2.707, "bulk_modulus_gpa": 114.11, "shear_modulus_gpa": 39.07, "electronic_dielectric_constant": 4.547, "hse06_gap_between_levels_at_gamma_ev": 2.307, "failures": [], "structure_from_the_learned_potential": {"cubic_cell_side_angstrom": 11.05, "positions_angstrom": {"In": [[0.957, 0.215, 0.807], [5.022, 6.123, 4.278], [3.614, 5.517, 9.955], [7.706, 6.771, 6.933], [9.119, 9.268, 0.586], [9.213, 6.339, 9.886], [8.923, 3.667, 7.974], [2.167, 8.292, 4.047], [10.342, 3.125, 2.617], [5.487, 0.498, 5.514], [10.813, 10.478, 3.865], [7.54, 0.929, 2.55], [8.888, 0.874, 6.04], [4.509, 10.6, 2.204], [5.381, 4.152, 6.693], [8.933, 1.751, 10.439], [2.354, 1.433, 3.422], [5.175, 2.928, 3.394], [10.459, 6.303, 4.144], [7.65, 6.007, 2.141], [0.438, 3.679, 10.429], [2.072, 4.838, 2.709], [2.234, 8.474, 9.269], [3.075, 2.563, 8.147], [2.132, 11.004, 6.277], [8.087, 4.062, 4.678], [10.971, 0.192, 8.647], [0.454, 2.771, 5.667], [4.329, 7.45, 1.383], [6.478, 4.485, 10.09], [10.707, 8.405, 6.781], [4.679, 8.25, 6.821], [4.094, 2.337, 0.512], [8.071, 9.711, 8.349], [0.947, 7.989, 1.049], [5.905, 1.225, 8.605]], "O": [[4.752, 4.31, 0.275], [0.192, 5.764, 9.181], [4.229, 8.817, 8.895], [11.0, 8.423, 4.723], [4.429, 4.174, 4.892], [9.24, 7.732, 8.112], [0.674, 6.494, 6.382], [6.177, 7.479, 2.844], [9.535, 2.562, 4.705], [1.605, 1.136, 7.935], [5.913, 9.921, 3.749], [2.905, 0.674, 1.331], [10.129, 7.497, 0.274], [7.142, 2.515, 9.647], [9.261, 4.929, 2.972], [7.385, 3.51, 6.555], [9.519, 3.803, 10.029], [6.537, 4.67, 3.357], [4.122, 10.233, 6.402], [2.307, 1.947, 5.422], [2.612, 6.598, 8.297], [10.986, 0.622, 5.613], [5.68, 1.439, 1.629], [1.102, 9.599, 10.545], [4.827, 2.04, 6.985], [6.385, 10.469, 9.537], [1.272, 9.421, 7.636], [10.882, 9.741, 1.847], [0.401, 1.267, 2.676], [2.432, 4.262, 6.928], [3.27, 3.113, 2.414], [1.888, 10.355, 4.252], [4.9, 4.462, 8.641], [9.421, 1.644, 8.043], [6.849, 1.845, 4.3], [0.127, 1.513, 10.461], [1.059, 6.837, 2.849], [7.763, 5.577, 0.21], [7.833, 5.396, 8.562], [9.236, 10.658, 10.02], [6.474, 8.283, 8.012], [5.147, 9.351, 0.523], [7.571, 8.285, 10.36], [10.931, 3.998, 7.273], [7.062, 0.218, 6.942], [3.615, 7.484, 5.216], [7.537, 8.394, 5.345], [8.716, 7.767, 2.91], [5.256, 6.939, 10.508], [7.677, 10.001, 1.851], [4.125, 1.572, 9.667], [0.677, 4.086, 1.339], [3.76, 5.977, 2.641], [2.579, 7.11, 11.042], [8.64, 10.523, 4.158], [3.108, 8.915, 2.243], [2.177, 4.013, 9.462], [8.97, 5.827, 5.553], [0.625, 4.292, 4.134], [4.312, 0.927, 3.853], [9.681, 10.195, 7.209], [8.907, 2.004, 1.484], [5.781, 6.301, 6.258]], "W": [[1.228, 5.389, 7.672], [7.511, 8.971, 3.67], [5.809, 8.713, 9.99]]}}, "structure_relaxed_by_dft": {"cubic_cell_side_angstrom": 11.043, "positions_angstrom": {"In": [[0.968, 0.228, 0.789], [5.026, 6.128, 4.251], [3.598, 5.53, 9.92], [7.672, 6.775, 6.924], [9.113, 9.259, 0.583], [9.221, 6.329, 9.863], [8.907, 3.692, 7.947], [2.134, 8.278, 4.073], [10.362, 3.122, 2.644], [5.492, 0.475, 5.52], [10.801, 10.456, 3.836], [7.544, 0.933, 2.575], [8.921, 0.829, 6.087], [4.495, 10.568, 2.204], [5.317, 4.158, 6.671], [8.921, 1.829, 10.469], [2.352, 1.411, 3.434], [5.171, 2.914, 3.382], [10.489, 6.213, 4.248], [7.677, 5.988, 2.162], [0.448, 3.747, 10.429], [2.107, 4.803, 2.752], [2.163, 8.486, 9.241], [3.052, 2.521, 8.119], [2.128, 10.947, 6.272], [8.049, 3.994, 4.694], [10.974, 0.206, 8.778], [0.455, 2.706, 5.715], [4.323, 7.448, 1.356], [6.459, 4.546, 10.082], [10.697, 8.403, 6.76], [4.574, 8.197, 6.855], [4.101, 2.328, 0.503], [8.076, 9.7, 8.392], [0.947, 7.917, 1.14], [5.935, 1.268, 8.594]], "O": [[4.715, 4.316, 0.26], [0.226, 5.824, 9.133], [4.18, 8.84, 8.919], [10.954, 8.406, 4.695], [4.393, 4.182, 4.848], [9.221, 7.725, 8.084], [0.664, 6.451, 6.313], [6.184, 7.477, 2.853], [9.529, 2.529, 4.75], [1.571, 1.11, 7.92], [5.907, 9.899, 3.75], [2.916, 0.651, 1.309], [10.177, 7.519, 0.217], [7.138, 2.57, 9.652], [9.27, 4.913, 3.018], [7.328, 3.501, 6.577], [9.52, 3.885, 10.009], [6.537, 4.655, 3.351], [4.135, 10.197, 6.391], [2.321, 1.911, 5.442], [2.655, 6.603, 8.236], [10.992, 0.561, 5.6], [5.688, 1.441, 1.633], [0.975, 9.84, 10.25], [4.823, 2.025, 6.971], [6.33, 10.494, 9.562], [1.435, 9.232, 7.424], [10.934, 9.697, 1.801], [0.395, 1.248, 2.664], [2.476, 4.246, 6.898], [3.264, 3.079, 2.401], [1.892, 10.342, 4.218], [4.902, 4.484, 8.626], [9.429, 1.675, 8.051], [6.838, 1.854, 4.318], [0.108, 1.606, 10.518], [1.058, 6.763, 2.914], [7.763, 5.616, 0.217], [7.809, 5.417, 8.554], [9.156, 10.726, 10.083], [6.424, 8.289, 8.018], [5.145, 9.327, 0.55], [7.579, 8.313, 10.321], [10.959, 3.985, 7.297], [7.08, 0.186, 6.968], [3.604, 7.458, 5.183], [7.605, 8.382, 5.338], [8.716, 7.777, 2.851], [5.239, 6.938, 10.485], [7.698, 10.004, 1.872], [4.127, 1.578, 9.647], [0.694, 4.114, 1.356], [3.777, 5.96, 2.599], [2.51, 7.163, 10.987], [8.635, 10.535, 4.164], [3.019, 8.871, 2.204], [2.161, 4.035, 9.398], [8.945, 5.753, 5.601], [0.648, 4.217, 4.159], [4.316, 0.905, 3.851], [9.749, 10.196, 7.325], [8.883, 2.062, 1.521], [5.751, 6.309, 6.246]], "W": [[1.264, 5.381, 7.636], [7.512, 8.953, 3.653], [5.791, 8.734, 9.953]]}}, "run_times": ["melt and quench on the learned potential PET-MAD-S 1.6, 2 runs (102 atoms): 2,312 to 2,861 s each on 16 vCPUs (AMD EPYC, Intel Xeon).", "r²SCAN response to a field in our DFT code, 4 runs (98 to 102 atoms): 31 to 38 s each on one H100."]}